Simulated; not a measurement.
{"formula": "Zn2Si2As3P", "space_group": "C2", "property": "point defect", "of": {"defect": "Li on Zn's site"}, "method": {"name": "r²SCAN supercell at one k-point, searched from several starting structures in PBEsol, corrected for its size, and set against HSE06's band edges", "program": "VASP 6.6.1, with our DFT code for the band edges and the permittivity, and pydefect 0.10.1 for the correction", "known_error": "Twenty-four acceptors' levels were 0.26 eV from measured ones on average, and mostly too deep; formation energies were 0.5 eV off for Schottky and Frenkel pairs, nearly all in halides, and a like calculation of neutral oxygen vacancies was 0.8 eV off."}, "notes": ["Charges from +1 to −1 were calculated, in a supercell of 48 atoms whose images lie 10.3 Å apart. There, at one mean-value k-point, away from Γ, VASP relaxed eight defect structures with PBEsol, and then, with r²SCAN, the best at each charge that the defect held. A relaxation stops, often at its first step in the second functional, once it is predicted to gain under 4 meV more in the first or 8 meV in the second, and that gain is counted. One that runs out of steps may have up to 50 meV left. The size correction (after Kumagai and Oba) uses a static permittivity of 12.2 to 12.3 by axis.", "Only the nearest neighbours are listed, so longer bonds may be left out.", "The remaining notes are on the crystal's structure and ground state.", "The gap in r²SCAN is typically 20 to 30% too narrow, by our tests."], "caution": "Some of these results are doubtful; see the notes after them.", "structure": {"cell": {"a": 12.112, "b": 5.557, "c": 5.537, "beta": 116.85}, "sites": [["Zn", "4c", 0.1212, 0, 0.8621], ["Si", "4c", 0.1232, 0.514, 0.3786], ["As", "2a", 0, 0.2726, 0], ["As", "4c", 0.2499, 0.7599, 0.2611], ["P", "2b", 0, 0.74, 0.5]], "relaxed_in": "r²SCAN", "starting_structure": "a calculated one from the Materials Project"}, "values": {"host_band_gap_eV": 1.79, "stable_charges": [0, -1], "transition_levels": [{"charges": "0/-1", "above_valence_band_eV": 0.03, "below_conduction_band_eV": 1.76, "kind": "shallow acceptor"}], "formation_energy_with_fermi_level_at_valence_band_top_eV": {"0": 1.05, "-1": 1.08}, "formation_energy_with_fermi_level_in_mid_gap_eV": 0.19, "growth_for_these_energies": {"favours_the_defect": "most", "chemical_potentials_from_elements_at_0_K_eV": {"Li": -1.17, "Zn": -0.75}, "in_equilibrium_with": ["solid ZnSiP₂ from the Materials Project", "solid SiAs (structure by analogy)", "solid Li₃Si₃As₇ (structure by analogy)", "solid Li₂SiAs₂ from our own calculations"]}}, "ground_state": {"method": "r²SCAN", "program": "our DFT code", "energy_above_hull_meV_per_atom": 4, "magnetic_order": "none"}, "notes_on_the_results": {"notes": ["Aligned by the mean electrostatic potential, HSE06's valence-band top lies 0.24 eV below r²SCAN's, and its conduction-band bottom 0.12 eV above r²SCAN's, whose gap is 1.43 eV with the supercell's settings. Unless it is said below, a deep level stays put while those edges move, so its depth changes by that edge's shift.", "The level (0/−1) is shallow: no deeper state of its hole was found by a search that began in PBEsol, and a hydrogen-like model with a calculated band mass of 0.3 free-electron masses binds it by roughly 0.028 eV.", "At a charge of −1, it has 1 P at 2.38 Å and 3 As at 2.44 Å, where Zn had 1 P at 2.37 Å and 3 As at 2.45 Å.", "These energies put the crystal 4 meV per atom above its competing phases of other formulas, which is within the functional's error, so it is taken as level with them, which narrows the chemical potentials' range or fixes them.", "With the Fermi level at the valence-band top, the formation energy is 4.93 eV at a charge of +1. By these runs that charge is never stable, and in a larger cell the defect may not keep it.", "With the Fermi level less than 0.71 eV below the conduction-band bottom its energy is below zero, so it would form until it had pushed the Fermi level back."]}, "run_times": {"this_property": ["Our DFT code, r²SCAN single point (8 atoms, 60 k-points): 9 s on 4 vCPUs (AMD EPYC).", "Our DFT code, HSE06 single point with band energies (8 atoms, 5×5×5 k-mesh, bands at 3 k-points): 1.8 min on 16 vCPUs (AMD EPYC).", "Our DFT code, r²SCAN single point with band energies (8 atoms, 135 k-points, bands at 4 k-points): 13 s on 4 vCPUs (AMD EPYC).", "Our DFT code, r²SCAN DFPT Γ-point phonons, permittivity and Born charges with their ground state (8 atoms, 128 k-points, 9×9×9 k-mesh for the density and further k-points of its own for the field's response): 88 s on 16 vCPUs (AMD EPYC).", "pydefect, finite-size charge corrections, 7 runs: 2 s each on 4 vCPUs (Intel Xeon), summing to 14 s.", "Its runs, timed or not, include those on the perfect crystal, and any on an element, but not those behind its hull of competing phases."]}}